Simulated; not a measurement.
{"material": "perovskite CaTiO₃ with 1 Zn for Ti and 2 La for Ca in 8 formula units, in the lowest arrangement found, stress-free", "wanted": "its permittivity, soft modes and gap, as a capacitor's dielectric", "series": ["perovskite ATiO₃ with 1 Zn for Ti and 2 La for A in 8 formula units, in the lowest arrangement found, stress-free: A changes", "perovskite CaTiO₃ with 1 M for Ti and 2 La for Ca in 8 formula units, in the lowest arrangement found, stress-free: M changes", "perovskite CaTiO₃ with 1 Zn for Ti in 8 formula units, made neutral, in the lowest arrangement found, stress-free: what makes it neutral changes"], "method": "Plane-wave PAW DFT in VASP 6.6.1 (a patched build, r10), at 0 K and without spin, in a neutral periodic cell, Ca₆La₂Ti₇ZnO₂₄. It has a cutoff of 600 eV, mostly the GW potentials, a correction for Pulay stress, and 8 k-points, moved a quarter of a step off Γ. The learned potential PET-MAD relaxed all 3 distinct arrangements of the added and missing atoms. It then searched for distortions from 40 shaken starts, and PBEsol relaxed its lowest 3 minima and went on from the lowest. As the cell repeats, its added La and Zn atoms form endless rows of sites under 4 Å apart. Each functional relaxed the atoms and the lattice itself, and went on downhill wherever a vibration at Γ was unstable, alone or with a strain, whose stiffness was taken from the learned potential. So only distortions with this cell's period were tried. Force constants are by central differences: along all 117 directions in PBEsol, and along the soft and polar ones (18 in r²SCAN+rVV10 and 23 in the LDA) in the others, with PBEsol's between the rest. Optical permittivities and Born charges are by perturbation theory, which VASP doesn't have for meta-GGAs. So each permittivity that is labelled r²SCAN+rVV10 has that functional's structure and forces, but PBEsol's optical part and Born charges on that structure. For fields of 1 MV/cm, the atoms are relaxed at fixed strain under the field's forces on their zero-field Born charges, with the symmetry that the field leaves. Gaps are on a finer mesh through Γ. A hybrid's is for the r²SCAN+rVV10 structure, as PBEsol's gap there plus the hybrid's change from it on a coarse mesh. The dielectric-dependent hybrid is PBE0 with its share of exact exchange set to 1 over PBEsol's mean optical permittivity there. In r²SCAN+rVV10 the force on an atom of Zn has a numerical ripple as it crosses the real-space grid. That was measured by sliding the whole crystal rigidly, at one k-point, and taken off the force constants, though some of it remains in the structure and in the values in a field. ", "definitions": "Permittivities are relative and at fixed strain, for one domain with classical ions at 0 K, and have no part from moving walls, hopping defects or carriers. a, b and c are the conventional axes of the ideal perovskite structure, as this cell deforms them. Where it shears them, values along a, b and c are along the three perpendicular directions that lie nearest to them. A mean is a third of the trace. A numerical range is for every force constant being 0.1 eV/Å² stiffer or softer, and a permittivity is given as over a value where a direction that carries a dipole is too flat to resolve. The permittivity between two fields is the change in electric displacement over the change in field, each applied to the relaxed cell. An axis's soft mode is the lowest transverse vibration that gives at least a tenth of the ions' permittivity along it, or else the one that gives most. Where several give about a tenth, a slight change in the forces can change which that is. A negative frequency is an imaginary one. A polar distortion is one that allows a polarisation which the ions on their ideal sites wouldn't, and may be only a dopant's off-centring. Shifts are from the nearest ideal sites, less the anions' mean shift. Their polarisation has no part from the electrons, and includes that of the atoms that move around a dopant or vacancy, which isn't ferroelectricity. Space groups hold within 0.012 Å, and coordinations are Hoppe's effective ones. A cell's framework is the bonds of the cations on Ti's sites, up to 1.3 times each one's mean length. The cell counts as its phase while it keeps most of the ideal framework's bonds, gains few others, and keeps roughly its shape, so it may be tilted, distorted, or rebuilt around a dopant.", "known_errors": ["Against measurements, where the first method is judged by marks that were set beforehand. In these checks alone, a cell with any polar distortion counts as having a 1/ε of 0, since none of the measured crystals is ferroelectric.", "1/ε of titanates and KTaO₃ at room temperature, in r²SCAN+rVV10, PBEsol and the LDA: 5 values are off by a mean 46%, 61% and 32%, or with signs −43%, −61% and −12% (mark 20%). That misses. Scored again afterwards, with each polar cell's own permittivity: 5 values are off by a mean 36%, 42% and 32%, or with signs −33%, −41% and −12%.", "1/ε of rutile, titanates and BaZrO₃ under 50 K, in r²SCAN+rVV10, PBEsol and the LDA: 6 values are off by a mean 32%, 49% and 31%, or with signs −27%, −49% and −2.7% (mark 20%). That misses.", "1/ε between undoped oxides or their axes, in r²SCAN+rVV10, PBEsol and the LDA: 20 changes are off by 23%, 24% and 26% of their mean size (mark 50%); the sign is right in 20, 20 and 20 of 20 (mark 80%). That passes. Scored again afterwards, with each polar cell's own permittivity: 20 changes are off by 24%, 26% and 26% of their mean size; the sign is right in 20, 19 and 20 of 20.", "1/ε with doping or alloying, in rutile, perovskites and MgO, where Al in rutile has only a sign, in r²SCAN+rVV10, PBEsol and the LDA: 7 changes are off by 132%, 122% and 136% of their mean size (mark 50%); the sign is right in 8, 5 and 7 of 10 (mark 80%). That misses. Scored again afterwards, with each polar cell's own permittivity: 7 changes are off by 62%, 72% and 63% of their mean size; the sign is right in 8, 6 and 7 of 10.", "Whether a crystal, alloy or strained film is ferroelectric when cold, in r²SCAN+rVV10, PBEsol and the LDA: it's right in 17, 15 and 17 of 19 (mark 80%). That passes.", "SrTiO₃'s permittivity between ±1 MV/cm at room temperature, from a fit that is probably extrapolated, and which of two directions in rutile a field lowers more, in r²SCAN+rVV10, PBEsol and the LDA: 1 value is off by 39%, 54% and 17%, or with signs 39%, 54% and 17% (mark 30%); the sign is right in 1, 1 and 1 of 1 (mark 100%). That misses.", "Undoped oxides' soft modes at room temperature, in r²SCAN+rVV10, PBEsol and the LDA: 11 values are off by a mean 17%, 27% and 15%, or with signs −14%, −27% and −9% (mark 15%). That misses.", "Undoped oxides' lattice constants at room temperature, in r²SCAN+rVV10, PBEsol and the LDA: 12 values are off by a mean 0.2%, 0.3% and 1.2%, or with signs −0.2%, −0.3% and −1.2% (mark 0.5%). That passes.", "Undoped oxides' optical permittivity, which for the first method is PBEsol's on its structure, in r²SCAN+rVV10, PBEsol and the LDA: 7 values are off by a mean 15%, 16% and 15%, or with signs 15%, 16% and 15% (mark 10%). That misses.", "Undoped oxides' gaps, mostly optical ones, in HSE06, the dielectric-dependent hybrid, r²SCAN+rVV10, PBEsol and the LDA: 18 values are off by a mean 8%, 6%, 29%, 42% and 40%, or with signs −2.6%, 3.0%, −29%, −42% and −40% (mark 10%); 11 changes are off by 38%, 20%, 38%, 48% and 43% of their mean size (mark 50%); the sign is right in 10, 11, 10, 9 and 10 of 11 (mark 80%). That passes.", "Undoped CaTiO₃'s permittivity in r²SCAN+rVV10 is about 290 to 590 along its axes, against a measured 170 at room temperature (quoted by Železný and others).", "A ferroelectric cell's permittivity is that of one frozen domain. So a dopant or strain that makes it more polar can lower it here, and yet raise it at room temperature, by bringing the Curie point nearer. No such permittivity has a check against measurements.", "A finer k-mesh moved a soft mode's force constant by up to 0.1 eV/Å² in rutile, anatase and SrTiO₃, which is about 3% of a permittivity of 100, and 30% of one of 1,000. Equivalent axes can differ by as much. Four cases were repeated whole on finer meshes, which moved their gaps by under 1%.", "In the first 63 repeats in Quantum ESPRESSO, with other potentials, PBEsol's 1/ε differed by a median 3%. Soft crystals differed more: KTaO₃'s permittivity was about 330 here and 2,500 there, and BaO's 109 and 75.", "A doped cell is one arrangement, and not an average over them. So the arrangement, and the cell's shape, can decide the sign of a change, and of a trend with the share.", "The learned potential slightly favours polar forms. Of the first 135 cells that were searched again from another seed, two ended lower, by 1 and 4 meV per formula unit. "], "doubts": ["Some of these results are doubtful; see the notes after them."], "static_permittivity_along_a_b_c": {"r²SCAN+rVV10": [84.9, 82.7, 178], "PBEsol": [88.2, 72.8, 208], "LDA": [74.6, 137, 125]}, "mean_static_permittivity": {"r²SCAN+rVV10": 115, "PBEsol": 123, "LDA": 112}, "optical_permittivity_along_a_b_c": {"PBEsol on the r²SCAN+rVV10 structure": [5.89, 5.88, 5.97], "PBEsol": [5.87, 5.84, 5.96], "LDA": [5.96, 6.03, 6.03]}, "along c (the most polarisable axis in PBEsol)": {"static_permittivity's_numerical_range": {"r²SCAN+rVV10": [163, 196], "PBEsol": [187, 234], "LDA": [118, 133]}, "permittivity_between_fields_of_±1_MV_per_cm": {"r²SCAN+rVV10": 127, "PBEsol": 137, "LDA": 107}, "polarisation_gained_in_each_field_uC_per_cm2": {"r²SCAN+rVV10": [11.17, 11.22], "PBEsol": [11.94, 12.07], "LDA": [9.5, 9.18]}, "energy_stored_in_each_field_J_per_cm3": {"r²SCAN+rVV10": [4.88, 4.72], "PBEsol": [5.0, 4.94], "LDA": [4.42, 4.21]}}, "soft_mode_along_a_b_c_per_cm": {"r²SCAN+rVV10": [106, 87, 82], "PBEsol": [102, 125, 77], "LDA": [138, 82, 104]}, "its_share_of_the_ions'_permittivity": {"r²SCAN+rVV10": [0.12, 0.13, 0.38], "PBEsol": [0.11, 0.19, 0.5], "LDA": [0.19, 0.34, 0.24]}, "the_cell's_lowest_and_highest_optical_vibration_per_cm": {"PBEsol": [71, 778]}, "gap_eV": {"r²SCAN+rVV10": 2.07, "PBEsol": 1.76, "LDA": 1.59, "HSE06": 3.37, "dielectric-dependent hybrid": 3.34}, "dielectric-dependent_hybrid's_share_of_exact_exchange": 0.169, "space_group": {"r²SCAN+rVV10": "P1, with a polar distortion", "PBEsol": "P1, with a polar distortion", "LDA": "P1, with a polar distortion"}, "a_b_c_A": {"r²SCAN+rVV10": [3.851, 3.862, 3.84], "PBEsol": [3.845, 3.858, 3.831], "LDA": [3.811, 3.811, 3.796]}, "angles_deg": {"r²SCAN+rVV10": [90.0, 90.0, 90.8], "PBEsol": [90.0, 90.0, 90.9], "LDA": [90.0, 89.9, 91.0]}, "volume_per_formula_unit_A3": {"r²SCAN+rVV10": 57.1, "PBEsol": 56.83, "LDA": 55.13}, "mean_polar_shift_of_Ti_along_a_b_c_A": {"r²SCAN+rVV10": [-0.006, -0.058, 0.001], "PBEsol": [-0.009, -0.066, 0.001], "LDA": [-0.002, -0.029, 0.0]}, "polarisation_of_the_ions'_shifts_by_formal_charges_uC_per_cm2": {"r²SCAN+rVV10": 8.7, "PBEsol": 9.7, "LDA": 4.9}, "mean_angle_at_the_anions_that_join_octahedra_deg": {"r²SCAN+rVV10": 154.5, "PBEsol": 153.8, "LDA": 153.7}, "what_explains_them_in_r²SCAN+rVV10": {"by_element": {"Ca": {"mean_bond_A": 2.481, "shortest_bond_A": 2.31, "coordination": 7.5, "largest_shift_A": 0.32, "mean_PBEsol_born_charge_along_a_b_c_e": [2.62, 2.48, 2.45]}, "La": {"mean_bond_A": 2.532, "shortest_bond_A": 2.317, "coordination": 8.2, "largest_shift_A": 0.18, "mean_PBEsol_born_charge_along_a_b_c_e": [3.92, 4.26, 4.28]}, "Ti": {"mean_bond_A": 1.949, "shortest_bond_A": 1.842, "coordination": 5.8, "largest_shift_A": 0.13, "mean_PBEsol_born_charge_along_a_b_c_e": [6.34, 6.26, 6.47]}, "Zn": {"mean_bond_A": 2.058, "shortest_bond_A": 2.03, "coordination": 6.0, "largest_shift_A": 0.07, "mean_PBEsol_born_charge_along_a_b_c_e": [2.75, 2.88, 2.79]}, "O": {"largest_shift_A": 0.49, "mean_PBEsol_born_charge_along_a_b_c_e": [-2.95, -2.92, -2.97]}}, "framework's_bonds": {"ideal": 48, "lost": 0, "new": 0}, "valence_edge": {"over_the_mean_potential_at_the_oxygen_cores_eV": 122.61, "elements'_shares": {"O": 0.71, "Zn": 0.23}}, "conduction_edge": {"over_the_mean_potential_at_the_oxygen_cores_eV": 124.69, "elements'_shares": {"Ti": 0.93}}}, "changes": {"from": "perovskite CaTiO₃, stress-free", "1000 over the mean static permittivity": {"r²SCAN+rVV10": 6.7, "PBEsol": 7.9, "LDA": 3.7, "methods_agree_on_the_sign": "yes", "note": "In PBEsol this change is only an estimate, since a direction in the cell that it's compared with is too flat to resolve. With a force constant of 0.02 eV/Å² there, 1000 over that cell's permittivity is 0.2, but it could be from 0 to 0.9."}, "the permittivity between fields of ±1 MV/cm along the most polarisable axis": {"r²SCAN+rVV10": -64.0, "PBEsol": -71.0, "LDA": -42.0, "methods_agree_on_the_sign": "yes"}, "the gap, in eV": {"r²SCAN+rVV10": -0.77, "PBEsol": -0.67, "LDA": -0.83, "HSE06": -0.6, "dielectric-dependent hybrid": -0.52, "methods_agree_on_the_sign": "yes"}}, "r²SCAN+rVV10_structure": {"cell_A": [[7.701, -0.053, 0.002], [-0.053, 7.725, -0.002], [0.002, -0.002, 7.679]], "fractional_positions": {"Ca": "0.0143 0.9761 0.9984; 0.9762 0.0270 0.5102; 0.5333 0.9884 0.9930; 0.4773 0.0190 0.5037; 0.5185 0.4660 0.9920; 0.4901 0.5155 0.5057", "La": "0.0077 0.4814 0.9965; 0.9792 0.5090 0.5041", "Ti": "0.2514 0.2368 0.2516; 0.2530 0.2383 0.7499; 0.2551 0.7462 0.2478; 0.2569 0.7497 0.7534; 0.7447 0.2367 0.2503; 0.7413 0.7495 0.2495; 0.7450 0.7571 0.7478", "Zn": "0.7447 0.2448 0.7492", "O": "0.2003 0.2216 0.0020; 0.9989 0.2877 0.2824; 0.2095 0.0031 0.2954; 0.2909 0.2863 0.4971; 0.0096 0.2925 0.7163; 0.2094 0.0006 0.7055; 0.2797 0.8054 0.0001; 0.0043 0.7162 0.2151; 0.2865 0.5062 0.2060; 0.2325 0.7050 0.4989; 0.0067 0.7136 0.7828; 0.2901 0.5076 0.7903; 0.7682 0.2971 0.0109; 0.4943 0.2085 0.2107; 0.7877 0.9985 0.2042; 0.7198 0.2023 0.4891; 0.4864 0.2086 0.7904; 0.7940 0.9889 0.7950; 0.7098 0.7130 0.0029; 0.5024 0.7957 0.2881; 0.7158 0.5049 0.2936; 0.7973 0.7843 0.4980; 0.5013 0.7979 0.7137; 0.7161 0.5129 0.7086"}}, "notes_on_the_results": {"doubts": ["In r²SCAN+rVV10, PBEsol and the LDA the cell is polar, so its permittivity may be a frozen ferroelectric's, and far from that at room temperature."]}, "run_times": ["a search with the learned potential PET-MAD (40 atoms): 264 s on 16 vCPUs (AMD EPYC).", "PBEsol relaxation in VASP, 4 runs (40 atoms): 417 to 518 s each on 32 vCPUs (AMD EPYC).", "PBEsol forces on displaced atoms in VASP, 13 runs (40 atoms): 1,376 to 3,170 s each on 32 vCPUs (AMD EPYC, Intel Xeon).", "r²SCAN+rVV10 relaxation in VASP (40 atoms): 1,765 s on 32 vCPUs (AMD EPYC).", "PBEsol permittivity and Born charges by perturbation theory in VASP, 2 runs (40 atoms): 1,582 to 2,273 s each on 32 vCPUs (AMD EPYC).", "r²SCAN+rVV10 forces on displaced atoms in VASP, 7 runs (40 atoms): 751 to 1,542 s each on 32 vCPUs (AMD EPYC, Intel Xeon).", "r²SCAN+rVV10 forces on a crystal that slides across the grid in VASP, 2 runs (40 atoms): 356 to 1,839 s each on 16 vCPUs (Intel Xeon).", "r²SCAN+rVV10 relaxation under constant forces in VASP, 4 runs (40 atoms): 1,247 to 2,571 s each on 32 vCPUs (AMD EPYC, Intel Xeon).", "r²SCAN+rVV10 levels on a fine mesh in VASP (40 atoms): 649 s on 32 vCPUs (AMD EPYC).", "PBEsol relaxation under constant forces in VASP, 2 runs (40 atoms): 607 to 972 s each on 32 vCPUs (AMD EPYC, Intel Xeon).", "PBEsol levels on a fine mesh in VASP, 2 runs (40 atoms): 526 to 732 s each on 32 vCPUs (AMD EPYC).", "LDA relaxation in VASP (40 atoms): 429 s on 32 vCPUs (AMD EPYC).", "LDA forces on displaced atoms in VASP, 4 runs (40 atoms): 238 to 1,854 s each on 32 vCPUs (AMD EPYC, Intel Xeon).", "LDA permittivity and Born charges by perturbation theory in VASP (40 atoms): 3,323 s on 32 vCPUs (Intel Xeon).", "LDA relaxation under constant forces in VASP, 2 runs (40 atoms): 609 to 615 s each on 32 vCPUs (AMD EPYC).", "LDA levels on a fine mesh in VASP (40 atoms): 480 s on 32 vCPUs (AMD EPYC).", "HSE06 single point in VASP (40 atoms): 1,316 s on 32 vCPUs (AMD EPYC).", "dielectric-dependent hybrid single point in VASP (40 atoms): 896 s on 32 vCPUs (AMD EPYC)."]}